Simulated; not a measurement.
{"formula": "SrAu6Bi2", "space_group": "Immm", "property": "electric field gradients and quadrupole couplings", "method": {"name": "r²SCAN", "program": "dft", "known_error": "These runs use's own PAW data, which differ from the ground state's."}, "notes": ["Spin–orbit coupling is left out, which can move the gradients at and beside Au and Bi. In our tests it moved some heavy elements' by next to nothing, and Bi's in Bi₂Se₃ by over half."], "caution": "Some of these results are doubtful; see the notes after them.", "structure": {"cell": {"a": 4.098, "b": 7.552, "c": 14.02}, "sites": [["Sr", "2a", 0, 0, 0], ["Au", "4h", 0, 0.1882, 0.5], ["Au", "8l", 0, 0.3126, 0.3202], ["Bi", "4j", 0.5, 0, 0.3578]], "relaxed_in": "r²SCAN", "starting_structure": "a calculated one from the Alexandria database"}, "values": {"sites": {"Sr": {"Vzz_1e21_V_per_m2": 4.63, "asymmetry": 0.94, "isotope": "87Sr", "quadrupole_coupling_size_MHz": 34.1, "highest_NQR_line_MHz": 5.26}, "Au1": {"Vzz_1e21_V_per_m2": -26.5, "asymmetry": 0.58, "isotope": "197Au", "quadrupole_coupling_size_MHz": 351, "highest_NQR_line_MHz": 185}, "Au2": {"Vzz_1e21_V_per_m2": -16.3, "asymmetry": 0.68, "isotope": "197Au", "quadrupole_coupling_size_MHz": 216, "highest_NQR_line_MHz": 116}, "Bi": {"Vzz_1e21_V_per_m2": 38.7, "asymmetry": 0.75, "Vzz_axis": "along a", "isotope": "209Bi", "quadrupole_coupling_size_MHz": 395, "highest_NQR_line_MHz": 62.7}}}, "ground_state": {"method": "r²SCAN", "program": "dft", "energy_above_hull_meV_per_atom": 105, "magnetic_order": "none"}, "notes_on_the_results": {"notes": ["The gradients are for atoms at rest. Vzz is the tensor's principal value of largest size. A coupling is the size of eQVzz/h, for the isotope's tabulated quadrupole moment Q (Stone, IAEA, INDC(NDS)-0833, 2021, and for Bi arXiv:2503.19488). A site's number counts its element's sites in the structure's order.", "By Löwdin's projections in the DFT code, Bi's p orbital along the axis of Vzz holds 1.02 electrons, and the two across it 1.17 each on average. These counts move charge from anions to cations, so they compare only between sites with like neighbours, and to about 0.03 electron. In our tests an imbalance of under 0.2 electron followed the gradient poorly.", "The gradient at Au1 and Au2 is less sure than the known error says. Those of linear gold(I) were 11 to 38% too small, and those of square-planar gold(III) up to 1.9 mm/s off, most of all where the measured one is near zero.", "At Sr, Au1 and Au2, a coarser mesh of k-points may change the gradient by up to a quarter, or by 0.04 × 10²¹ V/m² where it is small.", "Where the asymmetry is near 1, Vzz's sign and axis say little."]}, "run_times": {"this_property": ["r²SCAN single point with electric field gradients (9 atoms, 1,920 k-points): 26 s on 16 vCPUs (Intel Xeon).", "r²SCAN single point with electric field gradients on a coarser k-mesh as a check (9 atoms, 960 k-points): 59 s on 4 vCPUs (Intel Xeon).", "r²SCAN single point (9 atoms, 432 k-points): 56 s on 4 vCPUs (Intel Xeon).", "Together these used 15 vCPU-minutes."]}}